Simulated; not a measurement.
{"formula": "CaBiO(PO4)", "space_group": "P-1", "property": "electronic permittivity and Born charges", "method": {"name": "HSE06 perturbation theory, with the ions held, on the structure from r²SCAN", "program": "dft", "known_error": "In our tests of HSE06 on 19 crystals without moments, the electronic permittivity was typically 2% from the measured one, and at worst 35% too low."}, "notes": ["The indices and the reflectance, at normal incidence, hold well below the gap and above the vibrations, and the polarisability is by Clausius and Mossotti's relation. A single permittivity is a mean over directions, and the single index and the reflectance follow from the mean electronic permittivity. The principal indices are listed lowest first, and the birefringence is their spread.", "Tensors have x along a and y in the plane of a and b, and a Born tensor is that of the atom at its site's listed position, with a row for each direction of the field. An element's sites are numbered in the structure's order.", "The structure's stability wasn't tested in HSE06.", "The values leave out spin–orbit coupling.", "The remaining notes are on the crystal's structure and ground state.", "With spin–orbit coupling a gap in r²SCAN is usually too narrow, so it needn't be nearer the real one than the gap without."], "structure": {"cell": {"a": 5.569, "b": 6.676, "c": 6.923, "alpha": 106.25, "beta": 108.14, "gamma": 101.09}, "sites": [["Ca", "2i", 0.1677, 0.1047, 0.3208], ["Bi", "2i", 0.3918, 0.7286, 0.9488], ["P", "2i", 0.2009, 0.6671, 0.3808], ["O", "2i", 0.0202, 0.2307, 0.6075], ["O", "2i", 0.0869, 0.4234, 0.2302], ["O", "2i", 0.2484, 0.9991, 0.9628], ["O", "2i", 0.3775, 0.8036, 0.2984], ["O", "2i", 0.39, 0.6886, 0.6078]], "relaxed_in": "r²SCAN", "starting_structure": "a guess, made by putting other elements into another crystal's structure, and relaxing or resizing it with learned potentials"}, "values": {"electronic_permittivity": 3.39, "refractive_index": 1.84, "principal_refractive_indices": [1.79, 1.84, 1.891], "birefringence": 0.101, "reflectance_below_the_gap": 0.088, "electronic_polarisability_Å3_per_formula_unit": 11.8, "electronic_permittivity_tensor": [[3.24, 0.11, 0], [0.11, 3.54, 0], [0, 0, 3.38]], "born_charges_e": [{"site": "Ca", "mean": 2.49, "tensor": [[2.79, -0.12, 0.03], [-0.18, 2.33, -0.01], [0.04, 0, 2.34]]}, {"site": "Bi", "mean": 3.9, "tensor": [[3.36, 0.7, -0.27], [0.9, 3.92, -0.01], [-0.28, 0.13, 4.43]]}, {"site": "P", "mean": 3.77, "tensor": [[3.24, 0.74, 0.23], [0.17, 3.94, 0.28], [0.07, -0.37, 4.13]]}, {"site": "O1", "mean": -1.77, "tensor": [[-2.1, 0.31, 0.14], [0.25, -1.73, -0.13], [0.22, 0.01, -1.48]]}, {"site": "O2", "mean": -2.02, "tensor": [[-1.86, -0.43, -0.55], [-0.38, -2.34, -0.86], [-0.48, -0.74, -1.87]]}, {"site": "O3", "mean": -2.13, "tensor": [[-2.11, -0.23, -0.25], [-0.03, -2.85, -0.33], [-0.27, -0.46, -1.42]]}, {"site": "O4", "mean": -2.1, "tensor": [[-1.87, -0.7, 0.73], [-0.6, -1.95, 0.64], [0.91, 0.71, -2.47]]}, {"site": "O5", "mean": -2.14, "tensor": [[-1.46, -0.27, -0.06], [-0.13, -1.31, 0.42], [-0.2, 0.72, -3.65]]}]}, "ground_state": {"method": "r²SCAN", "program": "dft", "energy_above_hull_meV_per_atom": 0, "magnetic_order": "none"}, "notes_on_the_results": {"notes": ["The remaining notes are on the crystal's structure and ground state.", "Without spin–orbit coupling, a wide gap in r²SCAN of an oxide of Bi is typically within about 10% of the measured edge of absorption."]}, "run_times": {"this_property": ["HSE06 single point (16 atoms, 18 k-points): 13 s on 16 vCPUs (AMD EPYC).", "HSE06 DFPT permittivity and Born charges with their ground state (16 atoms, 18 k-points, further k-points of its own for the field's response): 72 s on 16 vCPUs (AMD EPYC).", "Together these used 23 vCPU-minutes."]}}